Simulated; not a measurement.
{"formula": "RbCu2I3", "space_group": "Cmcm", "property": "band gap under pressure", "method": {"name": "r²SCAN+rVV10, from cells of slightly less and more volume with the shape and atoms relaxed, at 0 K", "program": "dft", "known_error": "In our tests of r²SCAN on nine mostly stiff crystals without moments, the gap's dE/d ln V was on average 1.0 eV from the measured one and its dE/dP 7 meV per GPa, though a soft crystal's error per GPa can be many times that."}, "notes": ["The slopes leave out spin–orbit coupling, which can change them.", "The remaining notes are on the crystal's structure and ground state.", "A real form can lie above another if it is made at high pressure or temperature. DFT can also misrank two forms, as r²SCAN puts rutile above anatase, and hcp Co above bcc.", "r²SCAN binds monovalent Cu in halides too weakly against divalent Cu and the metal, by 0.3 to 0.5 eV for each Cu atom in our tests against measurement. So it makes the real CuCl, CuBr and CuI unstable, and halides with less Cu too stable.", "r²SCAN+rVV10 puts Cu's and Ag's filled d levels too high, so such a compound's gap is typically 1 to 2 eV too narrow, and can close.", "With spin–orbit coupling a gap in r²SCAN+rVV10 is usually too narrow, so it needn't be nearer the real one than the gap without."], "caution": "The crystal's structure or ground state is in some doubt; see the notes after the results.", "values": {"gap_slope_with_pressure_meV_per_GPa": 140, "gap_slope_with_log_volume_eV": -2.26, "least_direct_gap_slope_with_log_volume_eV": -2.26, "hydrostatic_bulk_modulus_GPa": 16.1}, "structure": {"cell": {"a": 11.054, "b": 13.493, "c": 5.314}, "sites": [["Rb", "4c", 0, 0.1927, 0.25], ["Cu", "8e", 0.3377, 0, 0], ["I", "4c", 0, 0.612, 0.25], ["I", "8g", 0.2117, 0.8716, 0.25]], "relaxed_in": "r²SCAN+rVV10", "starting_structure": "a calculated one from the Materials Project"}, "ground_state": {"method": "r²SCAN+rVV10", "program": "dft", "energy_above_hull_meV_per_atom": 11, "band_gap_eV": 2.65, "band_gap_with_spin_orbit_eV": 2.55, "magnetic_order": "none"}, "notes_on_the_results": {"notes": ["With 2% less and more volume (steps of 0.02 in ln V), and the shape and atoms relaxed, the pressure changes by +0.34 and −0.30 GPa, which is a bulk modulus of 16.1 GPa. Each 1% of volume changes a by 0.30%, b by 0.72% and c by −0.02%.", "The r²SCAN+rVV10 gap changes by +46 meV when squeezed and by −44 meV when stretched, so dE/d ln V is −2.26 eV and dE/dP is 140.1 meV per GPa.", "The gap stays direct, so the least direct gap has nearly the same slope.", "The remaining notes are on the crystal's structure and ground state.", "Another structure of this formula, one from the Materials Project in space group Pnma, lies 6 meV per atom below the crystal."]}, "run_times": {"this_property": ["r²SCAN+rVV10 relaxation in a fixed cell, 2 runs (12 atoms, 120 k-points, 4 steps): 26 to 27 s each on 16 vCPUs.", "r²SCAN+rVV10 relaxation in a fixed cell, 2 runs (12 atoms, 120 k-points, 4 steps): 4 s each on one H100 GPU.", "r²SCAN+rVV10 relaxation in a fixed cell, 2 runs (12 atoms, 120 k-points): 12 s (1 step) and 15 s (3 steps) on 16 vCPUs (AMD EPYC).", "r²SCAN+rVV10 single point with band energies, 3 runs (12 atoms, bands at 38 k-points): from 8 s (32 k-points) to 11 s (24 k-points) on 16 vCPUs, summing to 29 s.", "Together these used 29 vCPU-minutes and 8 s of an H100."]}}